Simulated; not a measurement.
{"material": "amorphous Ga₀.₆Ge₀.₄O₁.₂₄N₀.₃₁ on GaN", "family": "amorphous insulators on GaN and silicon carbide", "design": {"channel": "GaN", "host": "Ga", "guest": "Ge", "share": 0.4, "nitrogen": 0.2}, "what": "one periodic stack of amorphous Ga₀.₆Ge₀.₄O₁.₂₄N₀.₃₁ and GaN(0001), with two interfaces", "formula": "Ga150Ge20H18N136O70", "method": "Quenched from the melt with the learned potential PET-MAD, and partly relaxed in r²SCAN with the channel's inner planes held. The barriers use this stack's line-up, HSE06 edges for the channel, and dielectric-dependent PBE0 edges for the vibrating glass. The channel is two mirrored halves, whose backs are capped with hydrogen and face each other across a gap.", "check_against_measurements": {"summary": "Barriers for holes were compared with 18 photoemission values from three groups, mostly of simple oxides on GaN. A change of insulator within one group's values was 0.63 eV off, against 1.03 eV for predicting no change, but among the metal oxides alone it was hardly better than predicting no change. Barriers for electrons failed the same check (1.6 eV off, no better than no change), and oxynitrides, the interface's own dipole and the other properties are unchecked.", "properties": {"barrier for holes": {"bar": "missed, with an error in a change of 0.63 eV, where 0.5 was allowed and predicting no change gives 1.03", "least_change_taken_as_resolved": "0.65 eV"}}, "failed": {"barrier for electrons": "an error in a change of 1.63 eV, against a bar of 0.50 and 1.60 for predicting no change"}}, "known_limit": "Against 12 measured cases on GaN and SiC, ten of this method's conduction edges were within about 0.8 eV, as often high as low. MgO's was about 3 eV too low, and that of an oxide of Al and Ti 1.5 eV too high. So a change in the barrier for electrons between insulators was no better than predicting none.", "caveats": ["By our own rule, a cell is partly crystallised if its cations' strongest Bragg peak is over half a perfect crystal's. Glassy ones have 0.15 to 0.4 of it, and some lie between.", "The hybrid's gaps of these glasses can miss those of real films by about 2 eV either way. Silica's is 9.9 eV against a measured 8.9 (Afanas'ev and Stesmans, 2000), and MgO's barriers on GaN are 2.3 eV for holes and 0.1 for electrons, against a measured 1.2 and 2.8 (Supardan and colleagues, 2019)."], "against_photoemission": "This very pair wasn't compared. In the check's Ga₂O₃ on GaN, the insulator's conduction edge over the channel's valence edge is 0.38 eV below one group's measured value, and the barrier for holes is within 0.1 eV of one group's measured value. Nitrogen moves the valence edge, and this design may miss by another amount.", "quench_ps": 13.8, "partly_crystallised": false, "strongest_bragg_peak_of_the_cations": 0.26, "barriers_ev": {"electrons": 0.59, "holes": 0.506}, "r2scan_gap_at_one_k_point_ev": 1.547, "largest_force_left_ev_angstrom": 0.076, "structure_from_learned_potential": {"lattice_angstrom": [[9.567, 5.524, 0.0], [-9.567, 5.524, 0.0], [0.0, 0.0, 48.216]], "sites_fractional": [["Ga", 0.9994, 0.5, 0.5796], ["Ga", 0.1673, 0.836, 0.582], ["Ga", 0.9998, 0.0045, 0.582], ["Ga", 0.1649, 0.3389, 0.5813], ["Ga", 0.336, 0.6707, 0.5817], ["Ga", 0.3336, 0.1711, 0.584], ["Ga", 0.5024, 0.5037, 0.5807], ["Ga", 0.6692, 0.838, 0.5828], ["Ga", 0.5042, 0.0078, 0.5841], ["Ga", 0.6653, 0.3375, 0.5797], ["Ga", 0.834, 0.6705, 0.5811], ["Ga", 0.8376, 0.1706, 0.5816], ["N", 0.1683, 0.6697, 0.5684], ["N", 0.3355, 0.0039, 0.5698], ["N", 0.1673, 0.1712, 0.5695], ["N", 0.3352, 0.504, 0.5684], ["N", 0.5019, 0.84, 0.5699], ["N", 0.4979, 0.3353, 0.5678], ["N", 0.668, 0.6707, 0.5681], ["N", 0.8342, 0.0032, 0.5684], ["N", 0.669, 0.1702, 0.5688], ["N", 0.8337, 0.5041, 0.5682], ["N", 0.0016, 0.8379, 0.5687], ["N", 0.9996, 0.3351, 0.567], ["Ga", 0.1674, 0.6675, 0.528], ["Ga", 0.3342, 0.0009, 0.5289], ["Ga", 0.1672, 0.1672, 0.5286], ["Ga", 0.3335, 0.5005, 0.528], ["Ga", 0.5005, 0.8348, 0.5288], ["Ga", 0.4989, 0.3331, 0.5278], ["Ga", 0.6667, 0.6674, 0.5279], ["Ga", 0.8334, 0.0002, 0.5281], ["Ga", 0.6667, 0.1663, 0.5282], ["Ga", 0.8333, 0.5007, 0.5276], ["Ga", 0.0005, 0.8341, 0.5281], ["Ga", 0.9999, 0.333, 0.5273], ["N", 0.0, 0.5, 0.5148], ["N", 0.1667, 0.8333, 0.5148], ["N", 0.0, 0.0, 0.5148], ["N", 0.1667, 0.3333, 0.5148], ["N", 0.3333, 0.6667, 0.5148], ["N", 0.3333, 0.1667, 0.5148], ["N", 0.5, 0.5, 0.5148], ["N", 0.6667, 0.8333, 0.5148], ["N", 0.5, 0.0, 0.5148], ["N", 0.6667, 0.3333, 0.5148], ["N", 0.8333, 0.6667, 0.5148], ["N", 0.8333, 0.1667, 0.5148], ["Ga", 0.0, 0.5, 0.4742], ["Ga", 0.1667, 0.8333, 0.4742], ["Ga", 0.0, 0.0, 0.4742], ["Ga", 0.1667, 0.3333, 0.4742], ["Ga", 0.3333, 0.6667, 0.4742], ["Ga", 0.3333, 0.1667, 0.4742], ["Ga", 0.5, 0.5, 0.4742], ["Ga", 0.6667, 0.8333, 0.4742], ["Ga", 0.5, 0.0, 0.4742], ["Ga", 0.6667, 0.3333, 0.4742], ["Ga", 0.8333, 0.6667, 0.4742], ["Ga", 0.8333, 0.1667, 0.4742], ["N", 0.1667, 0.6667, 0.4609], ["N", 0.3333, 1.0, 0.4609], ["N", 0.1667, 0.1667, 0.4609], ["N", 0.3333, 0.5, 0.4609], ["N", 0.5, 0.8333, 0.4609], ["N", 0.5, 0.3333, 0.4609], ["N", 0.6667, 0.6667, 0.4609], ["N", 0.8333, 1.0, 0.4609], ["N", 0.6667, 0.1667, 0.4609], ["N", 0.8333, 0.5, 0.4609], ["N", 0.0, 0.8333, 0.4609], ["N", 1.0, 0.3333, 0.4609], ["Ga", 0.1667, 0.6667, 0.4203], ["Ga", 0.3333, 1.0, 0.4203], ["Ga", 0.1667, 0.1667, 0.4203], ["Ga", 0.3333, 0.5, 0.4203], ["Ga", 0.5, 0.8333, 0.4203], ["Ga", 0.5, 0.3333, 0.4203], ["Ga", 0.6667, 0.6667, 0.4203], ["Ga", 0.8333, 1.0, 0.4203], ["Ga", 0.6667, 0.1667, 0.4203], ["Ga", 0.8333, 0.5, 0.4203], ["Ga", 0.0, 0.8333, 0.4203], ["Ga", 1.0, 0.3333, 0.4203], ["N", 0.0, 0.5, 0.407], ["N", 0.1667, 0.8333, 0.407], ["N", 0.0, 0.0, 0.407], ["N", 0.1667, 0.3333, 0.407], ["N", 0.3333, 0.6667, 0.407], ["N", 0.3333, 0.1667, 0.407], ["N", 0.5, 0.5, 0.407], ["N", 0.6667, 0.8333, 0.407], ["N", 0.5, 0.0, 0.407], ["N", 0.6667, 0.3333, 0.407], ["N", 0.8333, 0.6667, 0.407], ["N", 0.8333, 0.1667, 0.407], ["Ga", 0.0, 0.5, 0.3665], ["Ga", 0.1667, 0.8333, 0.3665], ["Ga", 0.0, 0.0, 0.3665], ["Ga", 0.1667, 0.3333, 0.3665], ["Ga", 0.3333, 0.6667, 0.3665], ["Ga", 0.3333, 0.1667, 0.3665], ["Ga", 0.5, 0.5, 0.3665], ["Ga", 0.6667, 0.8333, 0.3665], ["Ga", 0.5, 0.0, 0.3665], ["Ga", 0.6667, 0.3333, 0.3665], ["Ga", 0.8333, 0.6667, 0.3665], ["Ga", 0.8333, 0.1667, 0.3665], ["N", 0.1667, 0.6667, 0.3532], ["N", 0.3333, 1.0, 0.3532], ["N", 0.1667, 0.1667, 0.3532], ["N", 0.3333, 0.5, 0.3532], ["N", 0.5, 0.8333, 0.3532], ["N", 0.5, 0.3333, 0.3532], ["N", 0.6667, 0.6667, 0.3532], ["N", 0.8333, 1.0, 0.3532], ["N", 0.6667, 0.1667, 0.3532], ["N", 0.8333, 0.5, 0.3532], ["N", 0.0, 0.8333, 0.3532], ["N", 1.0, 0.3333, 0.3532], ["H", 0.3333, 1.0, 0.332], ["H", 0.1667, 0.1667, 0.332], ["H", 0.3333, 0.5, 0.332], ["H", 0.5, 0.8333, 0.332], ["H", 0.6667, 0.6667, 0.332], ["H", 0.6667, 0.1667, 0.332], ["H", 0.8333, 0.5, 0.332], ["H", 0.0, 0.8333, 0.332], ["H", 1.0, 0.3333, 0.332], ["Ga", 0.0022, 0.5051, 0.0004], ["Ga", 0.1726, 0.8367, 0.9991], ["Ga", 0.0042, 0.0015, 0.0], ["Ga", 0.1651, 0.3308, 0.001], ["Ga", 0.3326, 0.6643, 0.0024], ["Ga", 0.3342, 0.1652, 0.0005], ["Ga", 0.5004, 0.4989, 0.0015], ["Ga", 0.6723, 0.8344, 0.0], ["Ga", 0.5003, 0.0017, 0.0006], ["Ga", 0.6692, 0.3337, 0.9996], ["Ga", 0.8392, 0.6675, 0.9993], ["Ga", 0.8339, 0.1669, 0.0006], ["N", 0.169, 0.6697, 0.0138], ["N", 0.3359, 0.001, 0.0145], ["N", 0.1694, 0.1682, 0.0138], ["N", 0.3331, 0.4971, 0.014], ["N", 0.5033, 0.8343, 0.0131], ["N", 0.5034, 0.3341, 0.0134], ["N", 0.6693, 0.6663, 0.0124], ["N", 0.8356, 0.0014, 0.0132], ["N", 0.6678, 0.1675, 0.0132], ["N", 0.8324, 0.4991, 0.0133], ["N", 0.0039, 0.8347, 0.0128], ["N", 0.9999, 0.3335, 0.0135], ["Ga", 0.1666, 0.6675, 0.054], ["Ga", 0.3333, 0.9998, 0.0542], ["Ga", 0.1672, 0.1668, 0.054], ["Ga", 0.3331, 0.4992, 0.0544], ["Ga", 0.5009, 0.834, 0.0538], ["Ga", 0.5005, 0.3328, 0.0539], ["Ga", 0.6675, 0.6668, 0.0536], ["Ga", 0.8338, 0.0004, 0.0538], ["Ga", 0.6667, 0.167, 0.0538], ["Ga", 0.8329, 0.4997, 0.0537], ["Ga", 0.001, 0.8336, 0.0534], ["Ga", 1.0, 0.3335, 0.0539], ["N", 0.0, 0.5, 0.0671], ["N", 0.1667, 0.8333, 0.0671], ["N", 0.0, 0.0, 0.0671], ["N", 0.1667, 0.3333, 0.0671], ["N", 0.3333, 0.6667, 0.0671], ["N", 0.3333, 0.1667, 0.0671], ["N", 0.5, 0.5, 0.0671], ["N", 0.6667, 0.8333, 0.0671], ["N", 0.5, 0.0, 0.0671], ["N", 0.6667, 0.3333, 0.0671], ["N", 0.8333, 0.6667, 0.0671], ["N", 0.8333, 0.1667, 0.0671], ["Ga", 0.0, 0.5, 0.1077], ["Ga", 0.1667, 0.8333, 0.1077], ["Ga", 0.0, 0.0, 0.1077], ["Ga", 0.1667, 0.3333, 0.1077], ["Ga", 0.3333, 0.6667, 0.1077], ["Ga", 0.3333, 0.1667, 0.1077], ["Ga", 0.5, 0.5, 0.1077], ["Ga", 0.6667, 0.8333, 0.1077], ["Ga", 0.5, 0.0, 0.1077], ["Ga", 0.6667, 0.3333, 0.1077], ["Ga", 0.8333, 0.6667, 0.1077], ["Ga", 0.8333, 0.1667, 0.1077], ["N", 0.1667, 0.6667, 0.121], ["N", 0.3333, 1.0, 0.121], ["N", 0.1667, 0.1667, 0.121], ["N", 0.3333, 0.5, 0.121], ["N", 0.5, 0.8333, 0.121], ["N", 0.5, 0.3333, 0.121], ["N", 0.6667, 0.6667, 0.121], ["N", 0.8333, 1.0, 0.121], ["N", 0.6667, 0.1667, 0.121], ["N", 0.8333, 0.5, 0.121], ["N", 0.0, 0.8333, 0.121], ["N", 1.0, 0.3333, 0.121], ["Ga", 0.1667, 0.6667, 0.1616], ["Ga", 0.3333, 1.0, 0.1616], ["Ga", 0.1667, 0.1667, 0.1616], ["Ga", 0.3333, 0.5, 0.1616], ["Ga", 0.5, 0.8333, 0.1616], ["Ga", 0.5, 0.3333, 0.1616], ["Ga", 0.6667, 0.6667, 0.1616], ["Ga", 0.8333, 1.0, 0.1616], ["Ga", 0.6667, 0.1667, 0.1616], ["Ga", 0.8333, 0.5, 0.1616], ["Ga", 0.0, 0.8333, 0.1616], ["Ga", 1.0, 0.3333, 0.1616], ["N", 0.0, 0.5, 0.1749], ["N", 0.1667, 0.8333, 0.1749], ["N", 0.0, 0.0, 0.1749], ["N", 0.1667, 0.3333, 0.1749], ["N", 0.3333, 0.6667, 0.1749], ["N", 0.3333, 0.1667, 0.1749], ["N", 0.5, 0.5, 0.1749], ["N", 0.6667, 0.8333, 0.1749], ["N", 0.5, 0.0, 0.1749], ["N", 0.6667, 0.3333, 0.1749], ["N", 0.8333, 0.6667, 0.1749], ["N", 0.8333, 0.1667, 0.1749], ["Ga", 0.0, 0.5, 0.2155], ["Ga", 0.1667, 0.8333, 0.2155], ["Ga", 0.0, 0.0, 0.2155], ["Ga", 0.1667, 0.3333, 0.2155], ["Ga", 0.3333, 0.6667, 0.2155], ["Ga", 0.3333, 0.1667, 0.2155], ["Ga", 0.5, 0.5, 0.2155], ["Ga", 0.6667, 0.8333, 0.2155], ["Ga", 0.5, 0.0, 0.2155], ["Ga", 0.6667, 0.3333, 0.2155], ["Ga", 0.8333, 0.6667, 0.2155], ["Ga", 0.8333, 0.1667, 0.2155], ["N", 0.1667, 0.6667, 0.2287], ["N", 0.3333, 1.0, 0.2287], ["N", 0.1667, 0.1667, 0.2287], ["N", 0.3333, 0.5, 0.2287], ["N", 0.5, 0.8333, 0.2287], ["N", 0.5, 0.3333, 0.2287], ["N", 0.6667, 0.6667, 0.2287], ["N", 0.8333, 1.0, 0.2287], ["N", 0.6667, 0.1667, 0.2287], ["N", 0.8333, 0.5, 0.2287], ["N", 0.0, 0.8333, 0.2287], ["N", 1.0, 0.3333, 0.2287], ["H", 0.3333, 1.0, 0.2499], ["H", 0.1667, 0.1667, 0.2499], ["H", 0.3333, 0.5, 0.2499], ["H", 0.5, 0.8333, 0.2499], ["H", 0.6667, 0.6667, 0.2499], ["H", 0.6667, 0.1667, 0.2499], ["H", 0.8333, 0.5, 0.2499], ["H", 0.0, 0.8333, 0.2499], ["H", 1.0, 0.3333, 0.2499], ["Ge", 0.6814, 0.1935, 0.7465], ["O", 0.008, 0.5115, 0.9631], ["O", 0.3127, 0.0296, 0.7574], ["Ge", 0.3396, 0.0059, 0.9458], ["O", 0.1606, 0.1007, 0.6984], ["N", 0.1887, 0.3747, 0.7162], ["O", 0.3059, 0.3047, 0.8706], ["Ga", 0.336, 0.0132, 0.6381], ["O", 0.4196, 0.859, 0.8677], ["Ge", 0.4057, 0.2032, 0.769], ["O", 0.7356, 0.6888, 0.9148], ["Ga", 0.1663, 0.3031, 0.8937], ["Ga", 0.6661, 0.1572, 0.9424], ["O", 0.0976, 0.5419, 0.8653], ["O", 0.2684, 0.9203, 0.8127], ["N", 0.8495, 0.186, 0.6212], ["Ga", 0.4378, 0.4758, 0.8586], ["O", 0.4269, 0.6334, 0.8613], ["O", 0.118, 0.547, 0.6638], ["Ga", 0.7669, 0.9739, 0.8071], ["N", 0.3361, 0.4344, 0.6701], ["Ga", 0.147, 0.9343, 0.691], ["Ga", 0.6939, 0.2037, 0.6346], ["O", 0.0235, 0.2354, 0.6626], ["O", 0.6802, 0.8361, 0.6204], ["O", 0.9034, 0.9658, 0.8286], ["Ga", 0.0641, 0.3408, 0.7952], ["N", 0.5061, 0.5049, 0.621], ["Ga", 0.6687, 0.6789, 0.6345], ["Ge", 0.0404, 0.1344, 0.8421], ["O", 0.9669, 0.8403, 0.6725], ["O", 0.7595, 0.8759, 0.7735], ["O", 0.0298, 0.8649, 0.9195], ["N", 0.5027, 0.0005, 0.9599], ["O", 0.0018, 0.7125, 0.8366], ["O", 0.5729, 0.2633, 0.7561], ["Ga", 0.8182, 0.3726, 0.6969], ["Ge", 0.8387, 0.313, 0.8256], ["Ga", 0.3272, 0.493, 0.9465], ["Ge", 0.0596, 0.5636, 0.899], ["Ga", 0.4903, 0.8294, 0.9496], ["O", 0.8488, 0.6633, 0.9622], ["O", 0.6283, 0.0239, 0.7596], ["N", 0.0396, 0.8913, 0.7843], ["O", 0.3614, 0.6568, 0.9644], ["Ga", 0.1511, 0.626, 0.7006], ["O", 0.1407, 0.2835, 0.8227], ["Ga", 0.5646, 0.3198, 0.8332], ["Ga", 0.9966, 0.836, 0.6353], ["O", 0.7599, 0.5043, 0.7039], ["Ga", 0.0181, 0.8707, 0.8233], ["N", 0.3472, 0.1793, 0.6233], ["N", 0.9891, 0.4586, 0.8079], ["O", 0.5052, 0.5379, 0.7181], ["N", 0.348, 0.1617, 0.9617], ["O", 0.6812, 0.6764, 0.6732], ["Ga", 0.3309, 0.5006, 0.6357], ["Ge", 0.6236, 0.8677, 0.7496], ["Ga", 0.8597, 0.4707, 0.7802], ["O", 0.6457, 0.315, 0.9593], ["O", 0.4702, 0.4634, 0.9621], ["O", 0.5797, 0.4862, 0.8406], ["O", 0.8449, 0.1654, 0.8137], ["Ge", 0.1997, 0.3286, 0.7502], ["N", 0.1632, 0.8325, 0.6222], ["Ge", 0.7953, 0.8338, 0.6934], ["N", 0.289, 0.6781, 0.8169], ["Ga", 0.1639, 0.6661, 0.6339], ["O", 0.8541, 0.9811, 0.9158], ["O", 0.8056, 0.3057, 0.8608], ["O", 0.7033, 0.2011, 0.7112], ["Ge", 0.7016, 0.8217, 0.924], ["O", 0.6657, 0.8406, 0.9613], ["Ga", 0.9192, 0.6377, 0.7223], ["O", 0.8359, 0.3161, 0.7625], ["O", 0.2228, 0.4834, 0.773], ["Ge", 0.02, 0.0133, 0.9287], ["Ge", 0.4977, 0.3396, 0.6348], ["Ga", 0.3708, 0.1949, 0.8922], ["O", 0.0059, 0.5015, 0.618], ["O", 0.4945, 0.3521, 0.9125], ["O", 0.2952, 0.9451, 0.6723], ["O", 0.3453, 0.3118, 0.7584], ["O", 0.832, 0.3299, 0.6605], ["O", 0.8104, 0.9707, 0.6737], ["Ga", 0.896, 0.0632, 0.6428], ["Ge", 0.4894, 0.3196, 0.9474], ["O", 0.166, 0.1587, 0.914], ["Ge", 0.44, 0.7756, 0.838], ["O", 0.0481, 0.2175, 0.768], ["O", 0.007, 0.0347, 0.9636], ["O", 0.1583, 0.3543, 0.9618], ["O", 0.6678, 0.8475, 0.7169], ["Ga", 0.9957, 0.3567, 0.9501], ["N", 0.6863, 0.1323, 0.9043], ["N", 0.5321, 0.7903, 0.9148], ["O", 0.4706, 0.736, 0.765], ["O", 0.5527, 0.3499, 0.6686], ["O", 0.8725, 0.7923, 0.7235], ["O", 0.8632, 0.6156, 0.761], ["O", 0.9852, 0.3709, 0.9109], ["O", 0.4147, 0.2194, 0.806], ["O", 0.2058, 0.8569, 0.9618], ["O", 0.8318, 0.1978, 0.9616], ["Ga", 0.5068, 0.0445, 0.8844], ["O", 0.2915, 0.478, 0.9093], ["O", 0.9796, 0.5, 0.7161], ["O", 0.716, 0.3546, 0.8111], ["N", 0.9965, 0.1994, 0.8735], ["O", 0.1403, 0.041, 0.8443], ["O", 0.9929, 0.9952, 0.6211], ["O", 0.5992, 0.8777, 0.8232], ["O", 0.8335, 0.6857, 0.6201], ["Ga", 0.3705, 0.6883, 0.8943], ["Ge", 0.1996, 0.8879, 0.7785], ["Ge", 0.9972, 0.3584, 0.6411], ["Ga", 0.3185, 0.0758, 0.8328], ["Ga", 0.597, 0.4964, 0.6921], ["Ge", 0.3044, 0.6677, 0.7795], ["O", 0.2002, 0.7361, 0.7662], ["N", 0.3708, 0.0396, 0.9095], ["Ga", 0.1036, 0.6255, 0.8316], ["Ge", 0.3524, 0.5231, 0.7031], ["O", 0.1584, 0.373, 0.619], ["O", 0.9158, 0.5788, 0.9081], ["Ge", 0.8544, 0.2236, 0.887], ["O", 0.1035, 0.7656, 0.7105], ["O", 0.5182, 0.0426, 0.6237], ["O", 0.6519, 0.3361, 0.6185], ["O", 0.3294, 0.6692, 0.7074], ["Ga", 0.8835, 0.8092, 0.7622], ["N", 0.4658, 0.1642, 0.8588], ["Ga", 0.1762, 0.26, 0.685], ["O", 0.2207, 0.6793, 0.9131], ["O", 0.3239, 0.6595, 0.6209], ["Ge", 0.8908, 0.6973, 0.9278]]}, "structure_after_r2scan": {"lattice_angstrom": [[9.567, 5.524, 0.0], [-9.567, 5.524, 0.0], [0.0, 0.0, 48.216]], "sites_fractional": [["Ga", 0.9979, 0.4978, 0.5797], ["Ga", 0.1657, 0.8335, 0.5821], ["Ga", 0.9986, 0.0024, 0.5822], ["Ga", 0.1637, 0.3372, 0.5815], ["Ga", 0.3347, 0.6685, 0.582], ["Ga", 0.332, 0.1685, 0.5838], ["Ga", 0.5011, 0.5014, 0.5808], ["Ga", 0.6677, 0.8357, 0.5829], ["Ga", 0.5027, 0.0059, 0.5841], ["Ga", 0.6642, 0.3357, 0.5799], ["Ga", 0.8325, 0.6686, 0.5812], ["Ga", 0.8364, 0.1686, 0.5817], ["N", 0.1671, 0.6675, 0.5685], ["N", 0.334, 0.0014, 0.5697], ["N", 0.1658, 0.1695, 0.5695], ["N", 0.334, 0.5023, 0.5684], ["N", 0.5006, 0.838, 0.57], ["N", 0.4969, 0.3334, 0.5678], ["N", 0.6667, 0.6687, 0.5681], ["N", 0.8331, 0.0011, 0.5685], ["N", 0.6678, 0.1686, 0.5689], ["N", 0.8325, 0.5023, 0.5682], ["N", 0.0004, 0.8361, 0.5687], ["N", 0.9986, 0.3334, 0.567], ["Ga", 0.1673, 0.6673, 0.5281], ["Ga", 0.3341, 0.0006, 0.5289], ["Ga", 0.1669, 0.1671, 0.5287], ["Ga", 0.3334, 0.5003, 0.5281], ["Ga", 0.5004, 0.8346, 0.5289], ["Ga", 0.4988, 0.333, 0.5278], ["Ga", 0.6667, 0.6672, 0.528], ["Ga", 0.8334, 1.0, 0.5283], ["Ga", 0.6666, 0.1662, 0.5283], ["Ga", 0.8331, 0.5006, 0.5277], ["Ga", 0.0003, 0.834, 0.5282], ["Ga", 0.9998, 0.3328, 0.5274], ["N", 0.0, 0.5, 0.5148], ["N", 0.1667, 0.8333, 0.5148], ["N", 0.0, 0.0, 0.5148], ["N", 0.1667, 0.3333, 0.5148], ["N", 0.3333, 0.6667, 0.5148], ["N", 0.3333, 0.1667, 0.5148], ["N", 0.5, 0.5, 0.5148], ["N", 0.6667, 0.8333, 0.5148], ["N", 0.5, 0.0, 0.5148], ["N", 0.6667, 0.3333, 0.5148], ["N", 0.8333, 0.6667, 0.5148], ["N", 0.8333, 0.1667, 0.5148], ["Ga", 0.0, 0.5, 0.4742], ["Ga", 0.1667, 0.8333, 0.4742], ["Ga", 0.0, 0.0, 0.4742], ["Ga", 0.1667, 0.3333, 0.4742], ["Ga", 0.3333, 0.6667, 0.4742], ["Ga", 0.3333, 0.1667, 0.4742], ["Ga", 0.5, 0.5, 0.4742], ["Ga", 0.6667, 0.8333, 0.4742], ["Ga", 0.5, 0.0, 0.4742], ["Ga", 0.6667, 0.3333, 0.4742], ["Ga", 0.8333, 0.6667, 0.4742], ["Ga", 0.8333, 0.1667, 0.4742], ["N", 0.1667, 0.6667, 0.4609], ["N", 0.3333, 1.0, 0.4609], ["N", 0.1667, 0.1667, 0.4609], ["N", 0.3333, 0.5, 0.4609], ["N", 0.5, 0.8333, 0.4609], ["N", 0.5, 0.3333, 0.4609], ["N", 0.6667, 0.6667, 0.4609], ["N", 0.8333, 1.0, 0.4609], ["N", 0.6667, 0.1667, 0.4609], ["N", 0.8333, 0.5, 0.4609], ["N", 0.0, 0.8333, 0.4609], ["N", 1.0, 0.3333, 0.4609], ["Ga", 0.1667, 0.6667, 0.4203], ["Ga", 0.3333, 1.0, 0.4203], ["Ga", 0.1667, 0.1667, 0.4203], ["Ga", 0.3333, 0.5, 0.4203], ["Ga", 0.5, 0.8333, 0.4203], ["Ga", 0.5, 0.3333, 0.4203], ["Ga", 0.6667, 0.6667, 0.4203], ["Ga", 0.8333, 1.0, 0.4203], ["Ga", 0.6667, 0.1667, 0.4203], ["Ga", 0.8333, 0.5, 0.4203], ["Ga", 0.0, 0.8333, 0.4203], ["Ga", 1.0, 0.3333, 0.4203], ["N", 0.0, 0.5, 0.407], ["N", 0.1667, 0.8333, 0.407], ["N", 0.0, 0.0, 0.407], ["N", 0.1667, 0.3333, 0.407], ["N", 0.3333, 0.6667, 0.407], ["N", 0.3333, 0.1667, 0.407], ["N", 0.5, 0.5, 0.407], ["N", 0.6667, 0.8333, 0.407], ["N", 0.5, 0.0, 0.407], ["N", 0.6667, 0.3333, 0.407], ["N", 0.8333, 0.6667, 0.407], ["N", 0.8333, 0.1667, 0.407], ["Ga", 0.0, 0.5, 0.3665], ["Ga", 0.1667, 0.8333, 0.3665], ["Ga", 0.0, 0.0, 0.3665], ["Ga", 0.1667, 0.3333, 0.3665], ["Ga", 0.3333, 0.6667, 0.3665], ["Ga", 0.3333, 0.1667, 0.3665], ["Ga", 0.5, 0.5, 0.3665], ["Ga", 0.6667, 0.8333, 0.3665], ["Ga", 0.5, 0.0, 0.3665], ["Ga", 0.6667, 0.3333, 0.3665], ["Ga", 0.8333, 0.6667, 0.3665], ["Ga", 0.8333, 0.1667, 0.3665], ["N", 0.1667, 0.6667, 0.3532], ["N", 0.3333, 1.0, 0.3532], ["N", 0.1667, 0.1667, 0.3532], ["N", 0.3333, 0.5, 0.3532], ["N", 0.5, 0.8333, 0.3532], ["N", 0.5, 0.3333, 0.3532], ["N", 0.6667, 0.6667, 0.3532], ["N", 0.8333, 1.0, 0.3532], ["N", 0.6667, 0.1667, 0.3532], ["N", 0.8333, 0.5, 0.3532], ["N", 0.0, 0.8333, 0.3532], ["N", 1.0, 0.3333, 0.3532], ["H", 0.3333, 1.0, 0.332], ["H", 0.1667, 0.1667, 0.332], ["H", 0.3333, 0.5, 0.332], ["H", 0.5, 0.8333, 0.332], ["H", 0.6667, 0.6667, 0.332], ["H", 0.6667, 0.1667, 0.332], ["H", 0.8333, 0.5, 0.332], ["H", 0.0, 0.8333, 0.332], ["H", 1.0, 0.3333, 0.332], ["Ga", 0.0012, 0.5038, 0.0], ["Ga", 0.1714, 0.8355, 0.9991], ["Ga", 0.0026, 0.0001, 1.0], ["Ga", 0.1637, 0.3297, 0.0009], ["Ga", 0.3315, 0.6627, 0.0022], ["Ga", 0.3333, 0.1638, 0.0002], ["Ga", 0.4993, 0.4975, 0.0012], ["Ga", 0.6712, 0.833, 0.9997], ["Ga", 0.4991, 1.0, 0.0003], ["Ga", 0.6682, 0.3326, 0.9993], ["Ga", 0.8382, 0.6662, 0.9991], ["Ga", 0.8326, 0.1656, 0.0005], ["N", 0.1681, 0.6683, 0.0137], ["N", 0.3352, 1.0, 0.0144], ["N", 0.1684, 0.167, 0.0136], ["N", 0.3324, 0.4957, 0.0139], ["N", 0.5023, 0.8327, 0.013], ["N", 0.5026, 0.3331, 0.0133], ["N", 0.6683, 0.6651, 0.0123], ["N", 0.8341, 0.0001, 0.0132], ["N", 0.6666, 0.1664, 0.0131], ["N", 0.8319, 0.4979, 0.0132], ["N", 0.0029, 0.8335, 0.0128], ["N", 0.9988, 0.3323, 0.0135], ["Ga", 0.1665, 0.6674, 0.0539], ["Ga", 0.3333, 0.9997, 0.0541], ["Ga", 0.1671, 0.1668, 0.0538], ["Ga", 0.333, 0.4991, 0.0543], ["Ga", 0.5008, 0.8339, 0.0537], ["Ga", 0.5005, 0.3329, 0.0537], ["Ga", 0.6674, 0.6667, 0.0534], ["Ga", 0.8336, 0.0003, 0.0537], ["Ga", 0.6665, 0.1669, 0.0537], ["Ga", 0.8328, 0.4996, 0.0536], ["Ga", 0.0008, 0.8334, 0.0533], ["Ga", 0.9998, 0.3334, 0.0538], ["N", 0.0, 0.5, 0.0671], ["N", 0.1667, 0.8333, 0.0671], ["N", 0.0, 0.0, 0.0671], ["N", 0.1667, 0.3333, 0.0671], ["N", 0.3333, 0.6667, 0.0671], ["N", 0.3333, 0.1667, 0.0671], ["N", 0.5, 0.5, 0.0671], ["N", 0.6667, 0.8333, 0.0671], ["N", 0.5, 0.0, 0.0671], ["N", 0.6667, 0.3333, 0.0671], ["N", 0.8333, 0.6667, 0.0671], ["N", 0.8333, 0.1667, 0.0671], ["Ga", 0.0, 0.5, 0.1077], ["Ga", 0.1667, 0.8333, 0.1077], ["Ga", 0.0, 0.0, 0.1077], ["Ga", 0.1667, 0.3333, 0.1077], ["Ga", 0.3333, 0.6667, 0.1077], ["Ga", 0.3333, 0.1667, 0.1077], ["Ga", 0.5, 0.5, 0.1077], ["Ga", 0.6667, 0.8333, 0.1077], ["Ga", 0.5, 0.0, 0.1077], ["Ga", 0.6667, 0.3333, 0.1077], ["Ga", 0.8333, 0.6667, 0.1077], ["Ga", 0.8333, 0.1667, 0.1077], ["N", 0.1667, 0.6667, 0.121], ["N", 0.3333, 1.0, 0.121], ["N", 0.1667, 0.1667, 0.121], ["N", 0.3333, 0.5, 0.121], ["N", 0.5, 0.8333, 0.121], ["N", 0.5, 0.3333, 0.121], ["N", 0.6667, 0.6667, 0.121], ["N", 0.8333, 1.0, 0.121], ["N", 0.6667, 0.1667, 0.121], ["N", 0.8333, 0.5, 0.121], ["N", 0.0, 0.8333, 0.121], ["N", 1.0, 0.3333, 0.121], ["Ga", 0.1667, 0.6667, 0.1616], ["Ga", 0.3333, 1.0, 0.1616], ["Ga", 0.1667, 0.1667, 0.1616], ["Ga", 0.3333, 0.5, 0.1616], ["Ga", 0.5, 0.8333, 0.1616], ["Ga", 0.5, 0.3333, 0.1616], ["Ga", 0.6667, 0.6667, 0.1616], ["Ga", 0.8333, 1.0, 0.1616], ["Ga", 0.6667, 0.1667, 0.1616], ["Ga", 0.8333, 0.5, 0.1616], ["Ga", 0.0, 0.8333, 0.1616], ["Ga", 1.0, 0.3333, 0.1616], ["N", 0.0, 0.5, 0.1749], ["N", 0.1667, 0.8333, 0.1749], ["N", 0.0, 0.0, 0.1749], ["N", 0.1667, 0.3333, 0.1749], ["N", 0.3333, 0.6667, 0.1749], ["N", 0.3333, 0.1667, 0.1749], ["N", 0.5, 0.5, 0.1749], ["N", 0.6667, 0.8333, 0.1749], ["N", 0.5, 0.0, 0.1749], ["N", 0.6667, 0.3333, 0.1749], ["N", 0.8333, 0.6667, 0.1749], ["N", 0.8333, 0.1667, 0.1749], ["Ga", 0.0, 0.5, 0.2155], ["Ga", 0.1667, 0.8333, 0.2155], ["Ga", 0.0, 0.0, 0.2155], ["Ga", 0.1667, 0.3333, 0.2155], ["Ga", 0.3333, 0.6667, 0.2155], ["Ga", 0.3333, 0.1667, 0.2155], ["Ga", 0.5, 0.5, 0.2155], ["Ga", 0.6667, 0.8333, 0.2155], ["Ga", 0.5, 0.0, 0.2155], ["Ga", 0.6667, 0.3333, 0.2155], ["Ga", 0.8333, 0.6667, 0.2155], ["Ga", 0.8333, 0.1667, 0.2155], ["N", 0.1667, 0.6667, 0.2287], ["N", 0.3333, 1.0, 0.2287], ["N", 0.1667, 0.1667, 0.2287], ["N", 0.3333, 0.5, 0.2287], ["N", 0.5, 0.8333, 0.2287], ["N", 0.5, 0.3333, 0.2287], ["N", 0.6667, 0.6667, 0.2287], ["N", 0.8333, 1.0, 0.2287], ["N", 0.6667, 0.1667, 0.2287], ["N", 0.8333, 0.5, 0.2287], ["N", 0.0, 0.8333, 0.2287], ["N", 1.0, 0.3333, 0.2287], ["H", 0.3333, 1.0, 0.2499], ["H", 0.1667, 0.1667, 0.2499], ["H", 0.3333, 0.5, 0.2499], ["H", 0.5, 0.8333, 0.2499], ["H", 0.6667, 0.6667, 0.2499], ["H", 0.6667, 0.1667, 0.2499], ["H", 0.8333, 0.5, 0.2499], ["H", 0.0, 0.8333, 0.2499], ["H", 1.0, 0.3333, 0.2499], ["Ge", 0.6731, 0.1802, 0.746], ["O", 0.0056, 0.5074, 0.9627], ["O", 0.3015, 0.0128, 0.7568], ["Ge", 0.3364, 0.0023, 0.9455], ["O", 0.1536, 0.0922, 0.6985], ["N", 0.1834, 0.3663, 0.7163], ["O", 0.2999, 0.2953, 0.8705], ["Ga", 0.3323, 0.0078, 0.6382], ["O", 0.4125, 0.8495, 0.8674], ["Ge", 0.3952, 0.1864, 0.7682], ["O", 0.7303, 0.6804, 0.9147], ["Ga", 0.1608, 0.2937, 0.8937], ["Ga", 0.6628, 0.1514, 0.942], ["O", 0.0928, 0.5324, 0.8649], ["O", 0.2633, 0.906, 0.8123], ["N", 0.8467, 0.1821, 0.6212], ["Ga", 0.4258, 0.4644, 0.8565], ["O", 0.4218, 0.6249, 0.8606], ["O", 0.1144, 0.5383, 0.6637], ["Ga", 0.7601, 0.9632, 0.8068], ["N", 0.3332, 0.4277, 0.6704], ["Ga", 0.1429, 0.9268, 0.6913], ["Ga", 0.6904, 0.1984, 0.6348], ["O", 0.0194, 0.2298, 0.6626], ["O", 0.6776, 0.8313, 0.6205], ["O", 0.8958, 0.9547, 0.8285], ["Ga", 0.0548, 0.3255, 0.7951], ["N", 0.5028, 0.5, 0.6211], ["Ga", 0.6656, 0.6739, 0.6346], ["Ge", 0.0341, 0.1222, 0.8423], ["O", 0.9631, 0.8327, 0.6726], ["O", 0.7509, 0.862, 0.7738], ["O", 0.0251, 0.8591, 0.9198], ["N", 0.4997, 0.9962, 0.9597], ["O", 0.9952, 0.6995, 0.8361], ["O", 0.5628, 0.2469, 0.7558], ["Ga", 0.8101, 0.3634, 0.697], ["Ge", 0.8307, 0.3015, 0.8251], ["Ga", 0.3233, 0.4891, 0.9461], ["Ge", 0.0541, 0.5566, 0.8983], ["Ga", 0.4856, 0.8247, 0.9491], ["O", 0.8437, 0.6557, 0.962], ["O", 0.6221, 0.0115, 0.7595], ["N", 0.0317, 0.8774, 0.7843], ["O", 0.357, 0.6524, 0.9642], ["Ga", 0.1452, 0.6155, 0.7009], ["O", 0.1337, 0.271, 0.8227], ["Ga", 0.5548, 0.3072, 0.8316], ["Ga", 0.9938, 0.8312, 0.6355], ["O", 0.7529, 0.4954, 0.7038], ["Ga", 0.0088, 0.8579, 0.8233], ["N", 0.3438, 0.1737, 0.6231], ["N", 0.9814, 0.4455, 0.8073], ["O", 0.5005, 0.5299, 0.7184], ["N", 0.3465, 0.1587, 0.9614], ["O", 0.6763, 0.6686, 0.6732], ["Ga", 0.3276, 0.4951, 0.6362], ["Ge", 0.6164, 0.8548, 0.7496], ["Ga", 0.853, 0.4586, 0.7795], ["O", 0.643, 0.3116, 0.9592], ["O", 0.4662, 0.4589, 0.9619], ["O", 0.5646, 0.4723, 0.8379], ["O", 0.8385, 0.1549, 0.8128], ["Ge", 0.1916, 0.3157, 0.7502], ["N", 0.1605, 0.8276, 0.6224], ["Ge", 0.7913, 0.826, 0.6935], ["N", 0.2821, 0.6648, 0.8164], ["Ga", 0.1601, 0.6602, 0.634], ["O", 0.8468, 0.9724, 0.9154], ["O", 0.7991, 0.293, 0.8603], ["O", 0.6944, 0.1902, 0.7105], ["Ge", 0.6951, 0.8127, 0.9238], ["O", 0.6605, 0.8356, 0.9611], ["Ga", 0.9135, 0.6289, 0.7219], ["O", 0.8277, 0.3038, 0.7617], ["O", 0.2164, 0.4686, 0.7733], ["Ge", 0.0123, 0.0064, 0.9287], ["Ge", 0.4936, 0.3341, 0.6349], ["Ga", 0.3736, 0.1918, 0.8912], ["O", 0.0027, 0.4968, 0.618], ["O", 0.4946, 0.3482, 0.912], ["O", 0.294, 0.9442, 0.6727], ["O", 0.3365, 0.2968, 0.7579], ["O", 0.8277, 0.3252, 0.6605], ["O", 0.8078, 0.9638, 0.6739], ["Ga", 0.8918, 0.0581, 0.643], ["Ge", 0.4872, 0.3167, 0.9469], ["O", 0.1584, 0.1533, 0.9151], ["Ge", 0.432, 0.7665, 0.8374], ["O", 0.0393, 0.2029, 0.7677], ["O", 0.9964, 0.0259, 0.9635], ["O", 0.1552, 0.3516, 0.9619], ["O", 0.6627, 0.8371, 0.7168], ["Ga", 0.9924, 0.3521, 0.9496], ["N", 0.6814, 0.1236, 0.9041], ["N", 0.5254, 0.7807, 0.9145], ["O", 0.4628, 0.721, 0.7644], ["O", 0.5474, 0.3406, 0.6687], ["O", 0.8684, 0.784, 0.7235], ["O", 0.8563, 0.6041, 0.7607], ["O", 0.9781, 0.3642, 0.9105], ["O", 0.4044, 0.2024, 0.8053], ["O", 0.2028, 0.8537, 0.9618], ["O", 0.8287, 0.1944, 0.9615], ["Ga", 0.5019, 0.0354, 0.8841], ["O", 0.2853, 0.4704, 0.909], ["O", 0.9729, 0.4902, 0.7159], ["O", 0.7084, 0.3429, 0.8104], ["N", 0.9909, 0.1881, 0.8737], ["O", 0.1336, 0.0284, 0.8442], ["O", 0.9897, 0.9904, 0.6212], ["O", 0.5915, 0.872, 0.8228], ["O", 0.8307, 0.6819, 0.62], ["Ga", 0.3648, 0.6785, 0.8938], ["Ge", 0.1909, 0.8723, 0.7784], ["Ge", 0.9938, 0.3542, 0.6415], ["Ga", 0.3112, 0.0606, 0.8326], ["Ga", 0.5898, 0.4875, 0.6921], ["Ge", 0.2968, 0.6534, 0.7791], ["O", 0.1912, 0.7203, 0.7658], ["N", 0.3683, 0.0353, 0.9091], ["Ga", 0.096, 0.6114, 0.8307], ["Ge", 0.3478, 0.5151, 0.7036], ["O", 0.1556, 0.3687, 0.6191], ["O", 0.9112, 0.5739, 0.9072], ["Ge", 0.8498, 0.2149, 0.8868], ["O", 0.0985, 0.7565, 0.7102], ["O", 0.515, 0.0379, 0.6237], ["O", 0.6483, 0.331, 0.6186], ["O", 0.3237, 0.6604, 0.7077], ["Ga", 0.8754, 0.7958, 0.7623], ["N", 0.461, 0.1543, 0.8581], ["Ga", 0.1708, 0.2525, 0.6851], ["O", 0.2151, 0.6718, 0.9125], ["O", 0.3203, 0.6544, 0.621], ["Ge", 0.8864, 0.6908, 0.9276]]}, "definitions": "The barrier for holes is the channel's valence edge less the insulator's, and that for electrons is the insulator's conduction edge less the channel's. By our own rule, the glass's valence edge passes over one filled level for every 20 anions, which in oxides usually puts it 0.2 to 0.7 eV under the highest, and with nitrogen can put it further. Its conduction edge passes over up to as many empty levels that are spread over fewer than ten atoms.", "run_times": ["r²SCAN and HSE06 on the channel's crystal (4 atoms): 11 s on 16 vCPUs (Intel Xeon).", "melt, quench and vibrations of the glass with PET-MAD, 6 runs (122 atoms): 2,228 to 2,553 s each on 4 vCPUs (AMD EPYC).", "r²SCAN relaxation of the glass in the DFT code, 6 runs (122 atoms): 348 to 610 s each on 16 vCPUs (Intel Xeon).", "levels of the glass in the DFT code, once with HSE06 and twice with dielectric-dependent PBE0, 6 runs (122 atoms): 679 to 1,600 s each on 16 vCPUs (Intel Xeon).", "melt and quench of the insulator on the channel with PET-MAD, 10 runs (304 atoms): 1,216 to 1,947 s each on 16 vCPUs (AMD EPYC).", "r²SCAN relaxation of the stack in the DFT code, 10 runs (394 atoms): 496 to 2,121 s each on 16 vCPUs (Intel Xeon)."]}